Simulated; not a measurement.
{"formula": "C13H12BrCl2NO5", "space_group": "P-1", "property": "effective masses", "method": {"name": "r²SCAN+rVV10 without spin–orbit coupling or phonons, as the bare bands' conductivity masses, averaged over each edge's carriers at 300 K", "program": "The DFT code and BoltzTraP2 26.3.1"}, "notes": ["A carrier's mass is the harmonic mean over directions.", "The distance to the next band is the least at one k-point, among the states within 0.1 eV of the edge.", "A density-of-states mass gives the effective density of states at 300 K, and can lie under the conductivity mass where a band isn't parabolic.", "Values are capped at 50 mₑ. A heavier mass is only rough, and the interpolation's noise can make it far too light.", "Coordinates of k are in the reciprocal axes of the conventional cell.", "The remaining notes are on the crystal's structure and ground state.", "In a crystal of molecules, the gap in r²SCAN+rVV10 was typically 35 to 45% narrower than by G₀W₀ in our tests."], "structure": {"cell": {"a": 5.122, "b": 10.068, "c": 14.587, "alpha": 90.88, "beta": 93.85, "gamma": 102.51}, "sites": [["C", "2i", -0.0078, 0.467, 0.1599], ["C", "2i", -0.0026, 0.307, 0.4782], ["C", "2i", 0.0271, 0.7628, 0.9281], ["C", "2i", 0.0628, 0.3434, 0.1429], ["C", "2i", 0.149, 0.5297, 0.2379], ["C", "2i", 0.1549, 0.227, 0.5107], ["C", "2i", 0.1573, 0.0714, 0.7702], ["C", "2i", 0.2981, 0.1454, 0.4544], ["C", "2i", 0.3094, 0.4428, 0.2682], ["C", "2i", 0.3526, 0.8436, 0.0505], ["C", "2i", 0.3966, 0.1502, 0.2935], ["C", "2i", 0.3979, 0.2239, 0.2174], ["C", "2i", 0.4522, 0.9603, 0.7005], ["H", "2i", 0.0379, 0.6813, 0.595], ["H", "2i", 0.0274, 0.0642, 0.7072], ["H", "2i", 0.0414, 0.0575, 0.8304], ["H", "2i", 0.1002, 0.6369, 0.4758], ["H", "2i", 0.191, 0.2165, 0.5842], ["H", "2i", 0.2745, 0.7958, 0.1127], ["H", "2i", 0.2411, 0.0373, 0.4696], ["H", "2i", 0.2999, 0.1692, 0.7739], ["H", "2i", 0.2872, 0.9386, 0.0407], ["H", "2i", 0.5152, 0.1767, 0.4697], ["H", "2i", 0.5028, 0.7969, 0.8422], ["H", "2i", 0.5698, 0.8595, 0.0535], ["O", "2i", 0.0904, 0.1473, 0.0562], ["O", "2i", 0.2301, 0.1639, 0.3585], ["O", "2i", 0.2564, 0.7502, 0.9735], ["O", "2i", 0.2971, 0.9616, 0.7708], ["O", "2i", 0.4739, 0.0423, 0.64], ["N", "2i", 0.2596, 0.3305, 0.2107], ["Br", "2i", 0.2546, 0.4541, 0.9069], ["Cl", "2i", 0.1629, 0.6861, 0.2854], ["Cl", "2i", 0.453, 0.528, 0.6439]], "relaxed_in": "r²SCAN+rVV10", "starting_structure": "a measured one from the Crystallography Open Database"}, "values": {"electron_mass_mₑ": 17, "electron_masses_by_direction_mₑ": {"at 31° from a": 8.8, "at 18° from [11−1]": 18, "at 20° from [111]": "over 50"}, "electron_density_of_states_mass_mₑ": 8.7, "effective_density_of_conduction_states_at_300_K_per_cm3": 6.4e+20, "conduction_bottom_at": "zone-boundary point k = (0.5, −0.5, 0)", "distance_to_the_next_conduction_band_eV": 0.02, "hole_mass_mₑ": 10, "hole_masses_by_direction_mₑ": {"at 4° from a": 4.6, "at 12° from [01−1]": 15, "at 25° from the normal to the ac plane": "over 50"}, "hole_density_of_states_mass_mₑ": 6.5, "effective_density_of_valence_states_at_300_K_per_cm3": 4.1e+20, "valence_top_at": "zone-boundary point k = (0, 0, 0.5)", "distance_to_the_next_valence_band_eV": 0.0}, "ground_state": {"method": "r²SCAN+rVV10", "program": "dft", "energy_above_hull_meV_per_atom": 354, "magnetic_order": "none"}, "notes_on_the_results": {"notes": ["Electrons, whose edge lies at the zone-boundary point k = (0.5, −0.5, 0): 8.85 mₑ at 31° from a, 18.3 at 18° from [11−1] and 110 at 20° from [111], with a harmonic mean of 17.0. Their density-of-states mass, with all bands and valleys, is 8.68 mₑ. At the edge's own wavevector, the next band lies 0.13 eV higher. Among the states within 0.1 eV of the edge, that vertical distance falls to about 0.02 eV.", "Holes, whose edge lies at the zone-boundary point k = (0, 0, 0.5): 4.60 mₑ at 4° from a, 14.9 at 12° from [01−1] and 96 at 25° from the normal to the ac plane, with a harmonic mean of 10.2. Their density-of-states mass, with all bands and valleys, is 6.49 mₑ. At the edge's own wavevector, the next band lies 0.18 eV lower. Among the states within 0.1 eV of the edge, that vertical distance falls to zero.", "The remaining notes are on the crystal's structure and ground state.", "Its volume ends 7% smaller than in the measured structure from which it began. The calculation leaves out thermal and zero-point expansion."], "on_the_method": {"known_error": "We have no test on crystals of molecules or on bands as narrow as its electrons' and holes', whose masses depend strongly on the functional, and whose real carriers often hop as small polarons."}}, "run_times": {"this_property": ["r²SCAN+rVV10 single point with band energies, 6 runs (68 atoms, 16 k-points): from 17 s (bands at 1 k-point) to 2.0 min (bands at 320 k-points) on 16 vCPUs (Intel Xeon), summing to 5.8 min.", "BoltzTraP2, band interpolation and Boltzmann transport (68 atoms, 7 bands, 315 irreducible k-points): 6 s on 4 vCPUs (AMD EPYC).", "Together these used 93 vCPU-minutes."]}}